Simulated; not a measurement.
{"formula": "Ga4Sb3As", "space_group": "P-43m", "property": "vacancy", "of": {"defect": "Ga vacancy", "charge": 0}, "method": {"name": "r²SCAN+rVV10 supercell, relaxed in a fixed cell", "program": "dft", "known_error": "In 25 pure metals the vacancy's energy was 0.3 eV from the measured one on average and up to 1.1 eV off, and five vacancies other than O's in compounds with a gap were 0.2 to 1.1 eV too low; no alloy or metallic compound was checked, and of magnetic compounds only two oxides, whose O vacancies were 0.3 and 0.9 eV too high."}, "notes": ["It is in a supercell of 64 atoms that repeats every 12.0 Å.", "In the compound the chemical potential of Ga is at most its element's, and wherever it is lower, the vacancy costs less by as much.", "The search can miss a lower form, in which a neighbouring anion moves into the empty site. Our studies of charges, which also began from that form, put 8 of 47 such vacancies 0.3 to 1.2 eV lower when neutral.", "This functional tends to spread holes that may really be localised, with a distortion and a deep level, and no starting structure was made to localise a single one.", "Only the neutral defect was calculated, though in a crystal with a gap a charged one may cost less.", "The values leave out spin–orbit coupling.", "The remaining notes are on the crystal's structure and ground state.", "With spin–orbit coupling a gap in r²SCAN+rVV10 is usually too narrow, so it needn't be nearer the real one than the gap without."], "caution": "Some of these results are doubtful; see the notes after them.", "structure": {"cell": {"a": 5.993}, "sites": [["Ga", "4e", 0.241, 0.241, 0.241], ["Sb", "3c", 0, 0.5, 0.5], ["As", "1a", 0, 0, 0]], "relaxed_in": "r²SCAN+rVV10", "starting_structure": "an ordered model of a disordered alloy, made by putting other elements into a structure from the Materials Project or the Crystallography Open Database and relaxing it with the learned potential PET-OMat"}, "values": {"formation_energy_with_its_atom_put_in_its_element_eV": 2.11, "the_same_with_no_atom_moved_eV": 2.79, "element_as": "α-Ga (space group Cmce)", "change_of_net_moment_muB": null}, "ground_state": {"method": "r²SCAN+rVV10", "program": "dft", "energy_above_hull_meV_per_atom": 24, "magnetic_order": "none"}, "notes_on_the_results": {"notes": ["Relaxing moves the nearest atoms: 1 As by 0.13 Å inwards; 3 Sb by 0.33 Å inwards.", "It has no moment in this cell, where both spins share an odd number of electrons equally, though a lone vacancy would have at least one unpaired. The crystal's gap in r²SCAN+rVV10 is 0.12 eV, and the vacancy leaves 3.0 holes in the valence band or near it. Electrons or holes crowd the band of so small a cell, and an estimate of that, 0.35 eV, has been taken off the energy. Even so, the vacancy's energy can lie 0.5 eV from a lone one's.", "A learned potential (PET-OMat) gave DFT its first guess, and found no other low minimum by pushing the atoms around this vacancy. From the undistorted crystal, DFT reached the same energy. Two further starting structures for DFT had a new bond between two of the vacancy's anions. Those gave no clearly lower form.", "The remaining notes are on the crystal's structure and ground state.", "In r²SCAN+rVV10, a gap as narrow as this crystal's is often half the real one, or less."]}, "run_times": {"this_property": ["The learned potential PET-OMat, relaxations of a supercell with a vacancy (63 atoms, 1 defect position): 30 s on 16 vCPUs (AMD EPYC).", "r²SCAN+rVV10 relaxation in a fixed cell, 5 runs (2×2×2 k-mesh): from 23 s (63 atoms, 4 steps) to 76 s (63 atoms, 9 steps) on 16 vCPUs, summing to 4.3 min.", "r²SCAN+rVV10 single point, 10 runs (63 atoms): from 31 s (2×2×2 k-mesh) to 1.7 min (2×2×2 k-mesh, spin-polarised) on 16 vCPUs (AMD EPYC), summing to 11 min.", "r²SCAN+rVV10 single point (8 atoms, 4×4×4 k-mesh): 10 s on 4 vCPUs (AMD EPYC).", "Together these used 4.3 vCPU-hours.", "Its runs, timed or not, include those on the perfect crystal, but not any shared ones behind its element's energy."]}}